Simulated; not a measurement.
{"material": "β-Al₀.₅Ga₁.₅O₃/β-Al₁.₅Ga₀.₅O₃ on β-Al₁.₅Ga₀.₅O₃(−201)", "family": "junctions of β-Ga₂O₃'s alloys", "design": {"substrate": "beta-Al1.5Ga0.5O3", "face": "-201", "first": "beta-Al0.5Ga1.5O3", "second": "beta-Al1.5Ga0.5O3"}, "junction": "β-Al₀.₅Ga₁.₅O₃/β-Al₁.₅Ga₀.₅O₃ on β-Al₁.₅Ga₀.₅O₃(−201)", "structure": "β-gallia", "substrate": "β-Al₁.₅Ga₀.₅O₃", "face": "(−201)", "method": {"program": "dft", "version": "0.2.0 for most permittivities and relaxations of superlattices", "settings": "PAW at 520 eV. Each layer is relaxed in r²SCAN as a strained bulk crystal. Its band edges are those of a dielectric-dependent hybrid, which is PBE0 with its share of exact exchange set once to the inverse of the layer's electronic permittivity in r²SCAN. r²SCAN adds the shifts from a finer k-mesh and from spin–orbit coupling. The potentials at the atoms of an r²SCAN superlattice line up the two layers, whose middles are held while the interfaces relax, and the barriers are the mean of its two interfaces'."}, "check_against_measurements": {"summary": "The barrier for electrons was compared with 10 measured junctions of β-(Al,Ga)₂O₃ on β-Ga₂O₃ (Bhuiyan et al., 2020, 2021 and 2023; Wakabayashi et al., 2018), each a valence offset from photoemission plus measured gaps, with up to 52% Al, which was rounded to eighths. Its mean error was 0.07 eV in a value and 0.12 eV in a change between two junctions, but nine of the ten come from one laboratory and are uncertain by 0.15 to 0.2 eV, and four are on (100), which isn't offered here since its calculated value depends by up to 0.2 eV on where the alloy's cell is cut. The barrier for holes, on which the type of alignment rests, failed its check, and the face's effect, alloys with In or more Al, other substrates and the gaps are unchecked.", "properties": {"barrier for electrons": {"bar": "met", "least_change_taken_as_resolved": "0.2 eV"}}, "failed": {"barrier for holes": "an error in a change of 0.133 eV, against a bar of 0.06 and 0.125 for predicting no change"}}, "warnings": "An alloy is one small ordered cell, the interfaces are undoped, and the atoms don't vibrate. Whether a layer could be grown, or would relax its strain, separate or take another structure, is untested.", "definitions": "The barrier for electrons is the second layer's conduction edge less the first's, and that for holes is the first's valence edge less the second's. Of the four methods, the last is the result, and the only one that the check against measurements speaks of. The substrate only sets the lattice in the plane. Strain is positive under tension, against a lattice that in an alloy is interpolated linearly between calculated ones.", "barriers_from_the_first_layer_into_the_second_eV": {"r²SCAN": {"electrons": 0.874, "holes": 0.068}, "HSE06": {"electrons": 0.824, "holes": 0.096}, "dielectric-dependent hybrid": {"electrons": 0.958, "holes": 0.337}, "that hybrid with spin–orbit coupling": {"electrons": 0.958, "holes": 0.337}}, "calculated_alignment": "straddling (type I)", "layers": [{"material": "β-Al₀.₅Ga₁.₅O₃", "is_an_ordered_model_of_an_alloy": true, "strains_along_the_cell_vectors_in_the_plane_percent": [-1.87, -2.16], "principal_strains_in_the_plane_percent": [-2.16, -1.87], "strain_along_the_growth_percent": 1.42, "mean_bonds_A": {"Al–O": 1.921, "Ga–O": 1.971, "Ga–O in tetrahedra": 1.833}, "electronic_permittivity_r2scan": 3.53, "share_of_exact_exchange": 0.283, "orbitals_of_the_edges_r2scan": {"valence": {"O 2p": 0.985, "Ga 3d": 0.006}, "conduction": {"O 2s": 0.31, "O 2p": 0.049, "Al 3s": 0.069, "Ga 4s": 0.552, "Ga 4p": 0.019}}, "gap_eV": {"r²SCAN": 3.51, "HSE06": 4.663, "dielectric-dependent hybrid": 5.748, "that hybrid with spin–orbit coupling": 5.748}, "structure_before_relaxing_A": {"symbols": ["O", "O", "O", "O", "O", "O", "O", "O", "O", "O", "O", "O", "Al", "Ga", "Al", "Ga", "Ga", "Ga", "Ga", "Ga"], "cell": [[14.325153, 0.0, 0.0], [0.0, 2.942, 0.0], [3.440116, 0.0, 4.709145]], "positions": [[3.224757, 0.0, 1.021885], [10.387333, 1.471, 1.021885], [12.718329, 0.0, 1.036012], [5.555752, 1.471, 1.036012], [8.016907, 0.0, 1.247924], [15.179484, 1.471, 1.247924], [9.748363, 0.0, 3.461222], [2.585786, 1.471, 3.461222], [5.046941, 0.0, 3.673133], [12.209518, 1.471, 3.673133], [14.540513, 0.0, 3.687261], [7.377936, 1.471, 3.687261], [4.891193, 0.0, 0.028255], [12.053769, 1.471, 0.028255], [12.874077, 0.0, 4.680891], [5.7115, 1.471, 4.680891], [14.360334, 0.0, 1.813021], [7.197758, 1.471, 1.813021], [3.404935, 0.0, 2.896124], [10.567512, 1.471, 2.896124]]}, "structure_after_relaxing_A": {"symbols": ["O", "O", "O", "O", "O", "O", "O", "O", "O", "O", "O", "O", "Al", "Ga", "Al", "Ga", "Ga", "Ga", "Ga", "Ga"], "cell": [[14.325153, 0.0, 0.0], [0.0, 2.942, 0.0], [3.356589, 0.0, 4.718122]], "positions": [[3.259062, -0.0, 0.986102], [10.308212, 1.471, 1.016512], [12.659834, 0.0, 1.092744], [5.52959, 1.471, 0.98547], [8.020507, -0.0, 1.22032], [15.168547, 1.471, 1.247158], [9.661236, 0.0, 3.497802], [2.513196, 1.471, 3.470965], [5.021908, -0.0, 3.625378], [12.152152, 1.471, 3.732652], [14.42268, 0.0, 3.73202], [7.37353, 1.471, 3.70161], [4.920534, -0.0, -0.011291], [12.040251, 1.471, 0.02494], [12.761208, 0.0, 4.729414], [5.641492, 1.471, 4.693182], [14.299076, 0.0, 1.883192], [7.143728, 1.471, 1.845172], [3.382667, -0.0, 2.83493], [10.538014, 1.471, 2.87295]]}}, {"material": "β-Al₁.₅Ga₀.₅O₃", "is_an_ordered_model_of_an_alloy": true, "strains_along_the_cell_vectors_in_the_plane_percent": [0.0, 0.0], "principal_strains_in_the_plane_percent": [0.0, 0.0], "strain_along_the_growth_percent": -0.07, "mean_bonds_A": {"Al–O": 1.928, "Al–O in tetrahedra": 1.771, "Ga–O in tetrahedra": 1.837}, "electronic_permittivity_r2scan": 3.16, "share_of_exact_exchange": 0.317, "orbitals_of_the_edges_r2scan": {"valence": {"O 2p": 0.98, "Al 3p": 0.01}, "conduction": {"O 2s": 0.3, "O 2p": 0.085, "Al 3s": 0.257, "Al 3p": 0.016, "Ga 4s": 0.339}}, "gap_eV": {"r²SCAN": 4.451, "HSE06": 5.583, "dielectric-dependent hybrid": 7.043, "that hybrid with spin–orbit coupling": 7.043}, "structure_before_relaxing_A": {"symbols": ["O", "O", "O", "O", "O", "O", "O", "O", "O", "O", "O", "O", "Al", "Al", "Al", "Al", "Al", "Ga", "Al", "Ga"], "cell": [[14.325153, 0.0, 0.0], [0.0, 2.942, 0.0], [3.343891, 0.0, 4.57529]], "positions": [[3.203876, 0.0, 0.992838], [10.366453, 1.471, 0.992838], [12.697159, 0.0, 1.006564], [5.534582, 1.471, 1.006564], [7.991407, 0.0, 1.212452], [15.153984, 1.471, 1.212452], [9.677637, 0.0, 3.362838], [2.515061, 1.471, 3.362838], [4.971885, 0.0, 3.568726], [12.134462, 1.471, 3.568726], [14.465169, 0.0, 3.582452], [7.302592, 1.471, 3.582452], [4.890615, 0.0, 0.027452], [12.053192, 1.471, 0.027452], [12.778429, 0.0, 4.547839], [5.615852, 1.471, 4.547839], [14.323288, 0.0, 1.761487], [7.160711, 1.471, 1.761487], [3.345757, 0.0, 2.813804], [10.508333, 1.471, 2.813804]]}, "structure_after_relaxing_A": {"symbols": ["O", "O", "O", "O", "O", "O", "O", "O", "O", "O", "O", "O", "Al", "Al", "Al", "Al", "Al", "Ga", "Al", "Ga"], "cell": [[14.325153, 0.0, 0.0], [0.0, 2.942, 0.0], [3.348501, 0.0, 4.571958]], "positions": [[3.188317, -0.0, 1.02636], [10.414998, 1.471, 0.946101], [12.755932, 0.0, 0.943099], [5.495073, 1.471, 0.998273], [8.058493, 0.0, 1.163634], [15.134179, 1.471, 1.226789], [9.615161, -0.0, 3.408324], [2.539475, 1.471, 3.345169], [4.917722, -0.0, 3.628859], [12.178581, 1.471, 3.573685], [14.485337, 0.0, 3.545599], [7.258656, 1.471, 3.625858], [4.839813, -0.0, 0.031655], [12.090668, 1.471, -0.023283], [12.83384, 0.0, 4.540303], [5.582986, 1.471, 4.595241], [14.320779, -0.0, 1.751688], [7.15176, 1.471, 1.763089], [3.352875, 0.0, 2.82027], [10.521894, 1.471, 2.808869]]}}], "superlattice": {"thicknesses_A": {"β-Al₀.₅Ga₁.₅O₃": 14.2, "β-Al₁.₅Ga₀.₅O₃": 13.7}, "atoms_held": [1, 4, 7, 10, 13, 16, 19, 22, 25, 28, 31, 34, 37, 40, 43, 46, 49, 52, 55, 58, 61, 64, 67, 70, 73, 76, 79, 82, 85, 88, 91, 94, 97, 100, 103, 106, 109, 112, 115, 118], "structure_before_relaxing_A": {"symbols": ["O", "O", "O", "O", "O", "O", "O", "O", "O", "O", "O", "O", "O", "O", "O", "O", "O", "O", "O", "O", "O", "O", "O", "O", "O", "O", "O", "O", "O", "O", "O", "O", "O", "O", "O", "O", "Al", "Al", "Al", "Ga", "Ga", "Ga", "Al", "Al", "Al", "Ga", "Ga", "Ga", "Ga", "Ga", "Ga", "Ga", "Ga", "Ga", "Ga", "Ga", "Ga", "Ga", "Ga", "Ga", "O", "O", "O", "O", "O", "O", "O", "O", "O", "O", "O", "O", "O", "O", "O", "O", "O", "O", "O", "O", "O", "O", "O", "O", "O", "O", "O", "O", "O", "O", "O", "O", "O", "O", "O", "O", "Al", "Al", "Al", "Al", "Al", "Al", "Al", "Al", "Al", "Al", "Al", "Al", "Al", "Al", "Al", "Ga", "Ga", "Ga", "Al", "Al", "Al", "Ga", "Ga", "Ga"], "cell": [[14.325153, 0.0, 0.0], [0.0, 2.942, 0.0], [5.790117, 0.0, 27.87024]], "positions": [[3.259062, 0.0, 0.986102], [6.615651, 0.0, 5.704224], [9.97224, 0.0, 10.422346], [10.308212, 1.471, 1.016512], [13.664801, 1.471, 5.734634], [2.696237, 1.471, 10.452756], [12.659834, 0.0, 1.092744], [1.69127, 0.0, 5.810866], [5.047859, 0.0, 10.528988], [5.52959, 1.471, 0.98547], [8.886179, 1.471, 5.703592], [12.242768, 1.471, 10.421714], [8.020507, 0.0, 1.22032], [11.377096, 0.0, 5.938442], [14.733685, 0.0, 10.656564], [0.843394, 1.471, 1.247158], [4.199983, 1.471, 5.96528], [7.556572, 1.471, 10.683402], [9.661236, 0.0, 3.497802], [13.017825, 0.0, 8.215924], [16.374414, 0.0, 12.934046], [2.513196, 1.471, 3.470965], [5.869785, 1.471, 8.189087], [9.226374, 1.471, 12.907209], [5.021908, 0.0, 3.625378], [8.378497, 0.0, 8.3435], [11.735086, 0.0, 13.061622], [12.152152, 1.471, 3.732652], [15.508741, 1.471, 8.450774], [4.540177, 1.471, 13.168896], [14.42268, 0.0, 3.73202], [3.454116, 0.0, 8.450142], [6.810705, 0.0, 13.168264], [7.37353, 1.471, 3.70161], [10.730119, 1.471, 8.419732], [14.086708, 1.471, 13.137854], [10.710651, 0.0, 27.858949], [8.277123, 0.0, 4.706831], [11.633712, 0.0, 9.424953], [12.040251, 1.471, 0.02494], [1.071687, 1.471, 4.743062], [4.428276, 1.471, 9.461184], [12.761208, 0.0, 4.729414], [16.117797, 0.0, 9.447536], [5.149233, 0.0, 14.165658], [5.641492, 1.471, 4.693182], [8.998081, 1.471, 9.411304], [12.35467, 1.471, 14.129426], [14.299076, 0.0, 1.883192], [3.330512, 0.0, 6.601314], [6.687101, 0.0, 11.319436], [7.143728, 1.471, 1.845172], [10.500317, 1.471, 6.563294], [13.856906, 1.471, 11.281416], [3.382667, 0.0, 2.83493], [6.739256, 0.0, 7.553052], [10.095845, 0.0, 12.271174], [10.538014, 1.471, 2.87295], [13.894603, 1.471, 7.591072], [2.926039, 1.471, 12.309194], [13.258084, 0.0, 15.180726], [16.606585, 0.0, 19.752684], [5.629933, 0.0, 24.324642], [6.159612, 1.471, 15.100467], [9.508113, 1.471, 19.672425], [12.856614, 1.471, 24.244383], [8.500546, 0.0, 15.097465], [11.849047, 0.0, 19.669423], [15.197548, 0.0, 24.241381], [15.56484, 1.471, 15.152639], [4.588188, 1.471, 19.724597], [7.936689, 1.471, 24.296555], [3.803107, 0.0, 15.318], [7.151608, 0.0, 19.889958], [10.500109, 0.0, 24.461916], [10.878793, 1.471, 15.381155], [14.227294, 1.471, 19.953113], [17.575795, 1.471, 24.525071], [5.359775, 0.0, 17.56269], [8.708276, 0.0, 22.134648], [12.056777, 0.0, 26.706606], [12.609242, 1.471, 17.499535], [15.957743, 1.471, 22.071493], [19.306244, 1.471, 26.643451], [14.987489, 0.0, 17.783225], [18.33599, 0.0, 22.355183], [7.359338, 0.0, 26.927141], [7.923195, 1.471, 17.728051], [11.271696, 1.471, 22.300009], [14.620197, 1.471, 26.871967], [10.229951, 0.0, 17.699965], [13.578452, 0.0, 22.271923], [16.926953, 0.0, 26.843881], [17.328423, 1.471, 17.780224], [6.351771, 1.471, 22.352182], [9.700272, 1.471, 26.92414], [14.90958, 0.0, 14.186021], [3.932928, 0.0, 18.757979], [7.281429, 0.0, 23.329937], [7.835282, 1.471, 14.131083], [11.183783, 1.471, 18.703041], [14.532284, 1.471, 23.274999], [8.578454, 0.0, 18.694669], [11.926955, 0.0, 23.266627], [15.275456, 0.0, 27.838585], [15.652753, 1.471, 18.749607], [19.001254, 1.471, 23.321565], [2.234485, 1.471, 0.023283], [10.065393, 0.0, 15.906054], [13.413894, 0.0, 20.478012], [16.762395, 0.0, 25.04997], [17.221527, 1.471, 15.917455], [6.244875, 1.471, 20.489413], [9.593376, 1.471, 25.061371], [13.422642, 0.0, 16.974636], [16.771143, 0.0, 21.546594], [5.794491, 0.0, 26.118552], [6.266508, 1.471, 16.963235], [9.615009, 1.471, 21.535193], [12.96351, 1.471, 26.107151]]}, "structure_after_relaxing_A": {"symbols": ["O", "O", "O", "O", "O", "O", "O", "O", "O", "O", "O", "O", "O", "O", "O", "O", "O", "O", "O", "O", "O", "O", "O", "O", "O", "O", "O", "O", "O", "O", "O", "O", "O", "O", "O", "O", "Al", "Al", "Al", "Ga", "Ga", "Ga", "Al", "Al", "Al", "Ga", "Ga", "Ga", "Ga", "Ga", "Ga", "Ga", "Ga", "Ga", "Ga", "Ga", "Ga", "Ga", "Ga", "Ga", "O", "O", "O", "O", "O", "O", "O", "O", "O", "O", "O", "O", "O", "O", "O", "O", "O", "O", "O", "O", "O", "O", "O", "O", "O", "O", "O", "O", "O", "O", "O", "O", "O", "O", "O", "O", "Al", "Al", "Al", "Al", "Al", "Al", "Al", "Al", "Al", "Al", "Al", "Al", "Al", "Al", "Al", "Ga", "Ga", "Ga", "Al", "Al", "Al", "Ga", "Ga", "Ga"], "cell": [[14.325153, 0.0, 0.0], [0.0, 2.942, 0.0], [5.790117, 0.0, 27.87024]], "positions": [[3.200139, -0.0, 0.988737], [6.615651, 0.0, 5.704224], [9.970809, -0.0, 10.429185], [10.331252, 1.471, 1.013702], [13.664801, 1.471, 5.734634], [2.695891, 1.471, 10.451183], [12.690014, -0.0, 1.068888], [1.69127, 0.0, 5.810866], [5.049901, -0.0, 10.530772], [5.499284, 1.471, 1.023799], [8.886179, 1.471, 5.703592], [12.241196, 1.471, 10.420883], [8.018016, -0.0, 1.218575], [11.377096, 0.0, 5.938442], [14.734492, 0.0, 10.662976], [0.892846, 1.471, 1.253487], [4.199983, 1.471, 5.96528], [7.549956, 1.471, 10.667413], [9.660428, -0.0, 3.49139], [13.017825, 0.0, 8.215924], [16.376904, 0.0, 12.935791], [2.519811, 1.471, 3.486953], [5.869785, 1.471, 8.189087], [9.176921, 1.471, 12.900879], [5.019866, 0.0, 3.623594], [8.378497, 0.0, 8.3435], [11.704906, 0.0, 13.085479], [12.153724, 1.471, 3.733483], [15.508741, 1.471, 8.450774], [4.570483, 1.471, 13.130567], [14.424111, 0.0, 3.725181], [3.454116, 0.0, 8.450142], [6.869629, 0.0, 13.16563], [7.373876, 1.471, 3.703183], [10.730119, 1.471, 8.419732], [14.063669, 1.471, 13.140664], [10.65711, -0.0, 27.91324], [8.277123, 0.0, 4.706831], [11.630694, 0.0, 9.426208], [12.064383, 1.471, -0.000843], [1.071687, 1.471, 4.743062], [4.431368, 1.471, 9.461379], [12.764227, -0.0, 4.728158], [16.117797, 0.0, 9.447536], [5.202774, 0.0, 14.111367], [5.6384, 1.471, 4.692987], [8.998081, 1.471, 9.411304], [12.330537, 1.471, 14.155209], [14.330228, 0.0, 1.870518], [3.330512, 0.0, 6.601314], [6.694265, -0.0, 11.317194], [7.139079, 1.471, 1.849961], [10.500317, 1.471, 6.563294], [13.851522, 1.471, 11.279209], [3.375502, 0.0, 2.837172], [6.739256, 0.0, 7.553052], [10.064693, -0.0, 12.283849], [10.543398, 1.471, 2.875158], [13.894603, 1.471, 7.591072], [2.930688, 1.471, 12.304405], [13.320237, -0.0, 15.177883], [16.606585, 0.0, 19.752684], [5.632018, -0.0, 24.320616], [6.136209, 1.471, 15.104919], [9.508113, 1.471, 19.672425], [12.856999, 1.471, 24.245791], [8.470349, -0.0, 15.114519], [11.849047, 0.0, 19.669423], [15.194926, 0.0, 24.23939], [15.595617, 1.471, 15.112502], [4.588188, 1.471, 19.724597], [7.938686, 1.471, 24.297085], [3.80556, 0.0, 15.320884], [7.151608, 0.0, 19.889958], [10.499547, -0.0, 24.454293], [10.829927, 1.471, 15.37589], [14.227294, 1.471, 19.953113], [17.578942, 1.471, 24.538653], [5.360338, 0.0, 17.570313], [8.708276, 0.0, 22.134648], [12.054324, -0.0, 26.703722], [12.606095, 1.471, 17.485953], [15.957743, 1.471, 22.071493], [19.35511, 1.471, 26.648716], [14.990111, -0.0, 17.785216], [18.33599, 0.0, 22.355183], [7.389535, 0.0, 26.910087], [7.921198, 1.471, 17.727521], [11.271696, 1.471, 22.300009], [14.58942, 1.471, 26.912105], [10.227866, 0.0, 17.70399], [13.578452, 0.0, 22.271923], [16.8648, 0.0, 26.846723], [17.328038, 1.471, 17.778815], [6.351771, 1.471, 22.352182], [9.723675, 1.471, 26.919687], [14.964054, 0.0, 14.128622], [3.932929, 0.0, 18.757979], [7.284447, -0.0, 23.328168], [7.807231, 1.471, 14.152458], [11.183783, 1.471, 18.703041], [14.529082, 1.471, 23.274337], [8.575437, 0.0, 18.696438], [11.926956, 0.0, 23.266627], [15.220983, -0.0, 27.895984], [15.655955, 1.471, 18.75027], [19.001254, 1.471, 23.321565], [2.262536, 1.471, 0.001908], [10.032314, -0.0, 15.915717], [13.413894, 0.0, 20.478012], [16.754016, -0.0, 25.053127], [17.226418, 1.471, 15.913098], [6.244875, 1.471, 20.489413], [9.599327, 1.471, 25.062511], [13.431021, 0.0, 16.97148], [16.771143, 0.0, 21.546594], [5.82757, 0.0, 26.108889], [6.260557, 1.471, 16.962095], [9.615009, 1.471, 21.535193], [12.958619, 1.471, 26.111508]]}}, "run_times": ["r²SCAN relaxation of a strained layer in the DFT code, 2 runs (20 atoms): 22 to 25 s each on 16 vCPUs (AMD EPYC, Intel Xeon).", "r²SCAN bands and permittivity of a strained layer in the DFT code, 2 runs (20 atoms): 47 to 74 s each on 16 vCPUs (AMD EPYC, Intel Xeon).", "r²SCAN, HSE06, dielectric-dependent hybrid and spin–orbit levels of a strained layer in the DFT code, 2 runs (20 atoms): 60 to 84 s each on 16 vCPUs (AMD EPYC).", "r²SCAN relaxation of the superlattice (120 atoms): 46 s on 16 vCPUs (AMD EPYC)."]}